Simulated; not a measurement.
{"series": "ZrO2 with n Y on cation sites and n F on anion sites, in a cell of 32 formula units, stress-free", "what_changes": "the number n", "about": "These values are gathered from the members' own records, and the series may have further members that aren't given here. A pair of members is compared in the methods that have both. The methods disagree on it if two put it in opposite orders, each by more than any stated margin, and it's otherwise too close to tell if one is within that margin. Signs are counted likewise. A percentage is null where the mean size is within the margin. Agreement between methods doesn't show that they're right.", "quantities": [{"quantity": "the monoclinic (P2₁/c) phase's energy over the polar phase's, in meV per formula unit"}, {"quantity": "the tetragonal (P4₂/nmc) phase's energy over the polar phase's, in meV per formula unit"}, {"quantity": "the polar phase's gap, in eV", "methods_and_checks": ["DFT, from structures that the learned potential PET-MAD proposed. Each semilocal functional has its own relaxations, and any other method is a single point on those of r²SCAN+rVV10. The gap counts a defect's level. The nearest checks against measurements follow. The HSE06 gap, against a film of Hf0.5Zr0.5O2: 6% too high on 1 value (mark 10%). This met our marks."], "agreement": {"margin": 0.03, "all methods": {"on_each_pair's_order": {"agree": 0, "disagree": 0, "too_close_to_tell": 6}}, "r²SCAN against r²SCAN+rVV10": {"on_each_pair's_order": {"agree": 0, "disagree": 0, "too_close_to_tell": 6}, "mean_difference": 0.0, "mean_absolute_difference_as_percent_of_the_mean_size": 0.0}, "PBEsol against r²SCAN+rVV10": {"on_each_pair's_order": {"agree": 0, "disagree": 0, "too_close_to_tell": 6}, "mean_difference": -0.533, "mean_absolute_difference_as_percent_of_the_mean_size": 12.1}, "LDA against r²SCAN+rVV10": {"on_each_pair's_order": {"agree": 0, "disagree": 0, "too_close_to_tell": 6}, "mean_difference": -0.505, "mean_absolute_difference_as_percent_of_the_mean_size": 11.5}, "HSE06 against r²SCAN+rVV10": {"on_each_pair's_order": {"agree": 0, "disagree": 0, "too_close_to_tell": 6}, "mean_difference": 1.12, "mean_absolute_difference_as_percent_of_the_mean_size": 25.3}}}, {"quantity": "the barrier to uniform reversal by the tetragonal structure, in meV per formula unit"}, {"quantity": "the barrier to uniform reversal across the cation planes, in meV per formula unit"}, {"quantity": "the barrier on the lowest free path found, in meV per formula unit"}, {"quantity": "the polarisation that reverses by the tetragonal structure, in μC/cm²", "methods_and_checks": ["DFT, from structures that the learned potential PET-MAD proposed. Each semilocal functional has its own relaxations, and any other method is a single point on those of r²SCAN+rVV10. The nearest checks against measurements follow, for r²SCAN+rVV10. The polarisation by the tetragonal route, against spontaneous ones inferred from Y-doped HfO2 films: 12% off on 3 values (mark 20%). This met our marks. That polarisation, against √3 times the remanent one of (111) HfO2 films with Ce, Y or Zr: 2.1 times as large on 5 values (mark 20%); the changes are 46% off; 2 of 2 go the right way. This missed our marks. A remanent value counts only the part of a film that is polar and switches."], "agreement": {"margin": 0.3, "all methods": {"on_each_pair's_order": {"agree": 6, "disagree": 0}}, "r²SCAN against r²SCAN+rVV10": {"on_each_pair's_order": {"agree": 6, "disagree": 0}, "mean_difference": -1.88, "mean_absolute_difference_as_percent_of_the_mean_size": 3.7}, "PBEsol against r²SCAN+rVV10": {"on_each_pair's_order": {"agree": 6, "disagree": 0}, "mean_difference": 0.675, "mean_absolute_difference_as_percent_of_the_mean_size": 1.3}, "LDA against r²SCAN+rVV10": {"on_each_pair's_order": {"agree": 6, "disagree": 0}, "mean_difference": 2.45, "mean_absolute_difference_as_percent_of_the_mean_size": 4.8}}}, {"quantity": "the polarisation that reverses across the cation planes, in μC/cm²", "methods_and_checks": ["DFT, from structures that the learned potential PET-MAD proposed. Each semilocal functional has its own relaxations, and any other method is a single point on those of r²SCAN+rVV10. The nearest checks against measurements follow, for r²SCAN+rVV10. The polarisation by the tetragonal route, against spontaneous ones inferred from Y-doped HfO2 films: 12% off on 3 values (mark 20%). This met our marks. That polarisation, against √3 times the remanent one of (111) HfO2 films with Ce, Y or Zr: 2.1 times as large on 5 values (mark 20%); the changes are 46% off; 2 of 2 go the right way. This missed our marks. A remanent value counts only the part of a film that is polar and switches."], "agreement": {"margin": 0.3, "all methods": {"on_each_pair's_order": {"agree": 6, "disagree": 0}}, "r²SCAN against r²SCAN+rVV10": {"on_each_pair's_order": {"agree": 6, "disagree": 0}, "mean_difference": 1.25, "mean_absolute_difference_as_percent_of_the_mean_size": 1.9}, "PBEsol against r²SCAN+rVV10": {"on_each_pair's_order": {"agree": 6, "disagree": 0}, "mean_difference": -0.15, "mean_absolute_difference_as_percent_of_the_mean_size": 0.2}, "LDA against r²SCAN+rVV10": {"on_each_pair's_order": {"agree": 6, "disagree": 0}, "mean_difference": -0.15, "mean_absolute_difference_as_percent_of_the_mean_size": 0.4}}}]}